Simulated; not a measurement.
{"pair": "Be–Os", "atomic_numbers": [4, 76], "series": ["Short-range repulsion between Be and another atom", "Short-range repulsion between Os and another atom"], "about": "The energy of two neutral atoms as they're pushed together, over that of the separate atoms in the same method. It sets how an ion scatters and slows in plasma etching, sputtering and implantation. Each value is that of the lowest electronic state found with the nuclei at rest. A real collision can be too fast to stay in that state, and can eject electrons, and in a solid the neighbours change the last few eV.", "method": "All-electron calculations in PySCF, spin-unrestricted, with scalar relativity (spin-free X2C), Gaussian nuclei, density fitting and no spin–orbit coupling. The basis is Dyall's uncontracted all-electron triple-zeta one, to which we added even-tempered diffuse functions, and d and f functions in its gaps. It has no counterpoise correction. Of the functionals, r²SCAN is the main one, and only ωB97M-V has a term for dispersion.", "search": "At each distance r²SCAN searched the spins and the numbers of filled σ, π, δ and φ orbitals, in the like double-zeta basis, with real orbitals and the symmetry C2v. It moved one electron at a time, tried the neighbouring distances' configurations and orbitals, and tried opposite spins on the two atoms. The other methods ranked up to twelve of its configurations within 2 eV of its lowest, in that basis. Its own lowest few and each of theirs were then run in the triple-zeta basis, where each method gives its lowest. They all start from r²SCAN's orbitals, so they can miss a state that it puts higher or lacks, as where Hartree–Fock would part the two spins further, or slide into another of the same symmetry. No solution's stability was tested, so one may be a saddle point, and too high. For each free atom, up to eight within 2 eV were run in every method. A d-block atom was also run from every high-spin filling of its s and d orbitals, and of their hybrids. Under about 100 eV, Hartree–Fock then made a like search of its own for the pair, and gives the lower of its two results. MP2 and CCSD(T) weren't run on that search's states.", "correlated_methods": "CCSD(T) is unrestricted MP2 in the triple-zeta basis, plus the difference between CCSD(T) and MP2 in the double-zeta one, without its highest empty orbitals. For the pair it's the lowest over the configurations that are lowest in r²SCAN, ωB97M-V or MP2. A run with an amplitude over 0.6 has broken down, and isn't counted, for the pair or for an atom. CCSD(T) also needs the same Hartree–Fock determinant in both bases. So under 100 eV it isn't given where a jump in the difference between their MP2 correlation energies suggests otherwise, as at about 0.2% of points. MP2 and CCSD(T) correlate the outer 34 of the 80 electrons, and are given only at distances where a gap still lies between those and the rest. In MP2 tests of four heavy pairs that freeze shallow shells, that raised the repulsion by up to 4% at 20 to 110 eV, and by up to 16% at a few eV.", "formulas": "ZBL, Kr–C and Molière aren't calculations of this pair. They're the general screened Coulomb formulas that simulators of sputtering and implantation use, with the last two on Firsov's screening length, as in SDTrimSP's manual (Mutzke et al., report IPP 2019-02).", "numerical_checks": "A sample of 89 pairs was searched again, about twice as widely. Atoms with open d shells are the hardest to search, and there is one such atom in 39 of those pairs, and two in 14. Of the sample's 1845 distances, the second search was over 0.05 eV lower at 5 (at worst by 0.08 eV, for Mg–La at 2.2 Å, or 4% of its energy of 2.11 eV), and the first at 4 (at worst by 0.12 eV, for Br–Zr at 2 Å, or 7.1% of its energy of -1.67 eV). At 24 test geometries of 12 pairs, a much finer grid, exact integrals on the same density, and dropping fewer nearly dependent functions each moved r²SCAN's repulsion by at most 0.004 eV, and at most 0.7%.", "lab_check": "This sort of pair hasn't been checked against measurements, which we have only for pairs of noble gases. Pairs of noble gases missed our check against 26 curves of 14 pairs, which were fitted to the scattering of fast beams between 1954 and 1974, and mostly come from one review (Leonas, Sov. Phys. Usp. 15, 266 (1973)). At the middles of those curves, from 0.4 to 78 eV, r²SCAN's closest approach is off by a mean 5.4% (the mark was 5%, the signed mean is +3.7% and the worst 13%), CCSD(T)'s by 5.4% and the ZBL formula's by 9.7%. In its changes between pairs, of a mean 0.61 Å, r²SCAN is off by 21% (the mark was a third), with the right sign in 219 of the 222 over 0.1 Å.", "doubts": ["All the methods lack spin–orbit coupling, which is strong in Os. In rough tests of six pairs with W, Pt, Pb or Bi (smeared r²SCAN without spin, in the double-zeta basis), it raised the repulsion by 8 to 48% at 2 to 5 eV, and moved it by up to 5% near 35 eV, and by at most 0.6% over 200 eV. So the last few eV are probably too low, and the free atom's spin needn't be the real one's.", "Some of these results are doubtful; see the notes after them."], "free_atoms_in_r²SCAN": {"Be": {"spin": 0, "highest_filled_level_eV": -5.75}, "Os": {"spin": 4, "highest_filled_level_eV": -5.02}}, "energies_eV": [{"distance_Å": 0.15, "r²SCAN": 8885.9, "LDA": 8881.3, "PBE0": 8884.4, "ωB97M-V": 8885.5, "Hartree–Fock": 8885.2, "MP2": 8881.4, "CCSD(T)": 8882.6, "ZBL": 9882.9, "Kr–C": 9242.2, "Molière": 8883.5}, {"distance_Å": 0.2, "r²SCAN": 4894.1, "LDA": 4891.0, "PBE0": 4893.4, "ωB97M-V": 4894.2, "Hartree–Fock": 4893.2, "MP2": 4889.1, "CCSD(T)": 4890.3, "ZBL": 5647.1, "Kr–C": 5250.8, "Molière": 5108.4}, {"distance_Å": 0.25, "r²SCAN": 2979.8, "LDA": 2976.7, "PBE0": 2979.5, "ωB97M-V": 2980.5, "Hartree–Fock": 2980.4, "MP2": 2975.5, "CCSD(T)": 2976.9, "ZBL": 3506.2, "Kr–C": 3256.7, "Molière": 3242.8}, {"distance_Å": 0.3, "r²SCAN": 1949.1, "LDA": 1945.5, "PBE0": 1949.1, "ωB97M-V": 1950.3, "Hartree–Fock": 1951.8, "MP2": 1945.9, "CCSD(T)": 1947.6, "ZBL": 2302.5, "Kr–C": 2137.8, "Molière": 2198.8}, {"distance_Å": 0.35, "r²SCAN": 1328.1, "LDA": 1324.3, "PBE0": 1328.4, "ωB97M-V": 1329.4, "Hartree–Fock": 1332.2, "MP2": 1325.4, "CCSD(T)": 1327.4, "ZBL": 1576.1, "Kr–C": 1460.9, "Molière": 1560.7}, {"distance_Å": 0.4, "r²SCAN": 927.2, "LDA": 923.6, "PBE0": 927.6, "ωB97M-V": 928.4, "Hartree–Fock": 931.7, "MP2": 924.5, "CCSD(T)": 926.8, "ZBL": 1114.4, "Kr–C": 1029.4, "Molière": 1144.1}, {"distance_Å": 0.45, "r²SCAN": 661.3, "LDA": 657.9, "PBE0": 661.7, "ωB97M-V": 662.3, "Hartree–Fock": 665.7, "MP2": 658.7, "CCSD(T)": 660.9, "ZBL": 808.8, "Kr–C": 743.3, "Molière": 858.7}, {"distance_Å": 0.5, "r²SCAN": 481.7, "LDA": 478.5, "PBE0": 482.1, "ωB97M-V": 482.7, "Hartree–Fock": 486.0, "MP2": 479.4, "CCSD(T)": 481.5, "ZBL": 599.9, "Kr–C": 547.8, "Molière": 655.8}, {"distance_Å": 0.6, "r²SCAN": 269.9, "LDA": 266.8, "PBE0": 270.2, "ωB97M-V": 270.8, "Hartree–Fock": 274.1, "MP2": 268.3, "CCSD(T)": 270.1, "ZBL": 347.2, "Kr–C": 312.4, "Molière": 396.8}, {"distance_Å": 0.7, "r²SCAN": 158.0, "LDA": 155.0, "PBE0": 158.1, "ωB97M-V": 158.7, "Hartree–Fock": 162.1, "MP2": 157.0, "CCSD(T)": 158.5, "ZBL": 211.7, "Kr–C": 187.6, "Molière": 248.2}, {"distance_Å": 0.8, "r²SCAN": 94.05, "LDA": 91.21, "PBE0": 94.1, "ωB97M-V": 94.61, "Hartree–Fock": 97.99, "MP2": 93.31, "CCSD(T)": 94.54, "ZBL": 134.1, "Kr–C": 117.1, "Molière": 158.9}, {"distance_Å": 0.9, "r²SCAN": 56.69, "LDA": 54.06, "PBE0": 56.69, "ωB97M-V": 57.15, "Hartree–Fock": 60.43, "MP2": 56.08, "CCSD(T)": 57.2, "ZBL": 87.52, "Kr–C": 75.29, "Molière": 103.4}, {"distance_Å": 1.0, "r²SCAN": 34.85, "LDA": 32.49, "PBE0": 34.92, "ωB97M-V": 35.33, "Hartree–Fock": 37.98, "MP2": 34.39, "CCSD(T)": 35.45, "ZBL": 58.5, "Kr–C": 49.52, "Molière": 68.15}, {"distance_Å": 1.1, "r²SCAN": 21.18, "LDA": 19.49, "PBE0": 21.45, "ωB97M-V": 21.93, "Hartree–Fock": 24.3, "MP2": 21.46, "CCSD(T)": 22.09, "ZBL": 39.9, "Kr–C": 33.15, "Molière": 45.38}, {"distance_Å": 1.2, "r²SCAN": 12.84, "LDA": 11.36, "PBE0": 13.14, "ωB97M-V": 13.64, "Hartree–Fock": 15.9, "MP2": 13.21, "CCSD(T)": 13.75, "ZBL": 27.69, "Kr–C": 22.49, "Molière": 30.47}, {"distance_Å": 1.3, "r²SCAN": 7.476, "LDA": 5.941, "PBE0": 7.588, "ωB97M-V": 8.008, "Hartree–Fock": 10.38, "MP2": 7.584, "CCSD(T)": 8.143, "ZBL": 19.52, "Kr–C": 15.42, "Molière": 20.6}, {"distance_Å": 1.4, "r²SCAN": 3.521, "LDA": 2.093, "PBE0": 3.659, "ωB97M-V": 4.102, "Hartree–Fock": 6.43, "MP2": 3.659, "CCSD(T)": 4.195, "ZBL": 13.96, "Kr–C": 10.67, "Molière": 14.01}, {"distance_Å": 1.5, "r²SCAN": 0.991, "LDA": -0.342, "PBE0": 1.16, "ωB97M-V": 1.627, "Hartree–Fock": 3.896, "MP2": 1.198, "CCSD(T)": 1.691, "ZBL": 10.12, "Kr–C": 7.432, "Molière": 9.581}, {"distance_Å": 1.6, "r²SCAN": -0.592, "LDA": -1.828, "PBE0": -0.383, "ωB97M-V": 0.108, "Hartree–Fock": 2.297, "MP2": -0.289, "CCSD(T)": 0.154, "ZBL": 7.42, "Kr–C": 5.207, "Molière": 6.58}, {"distance_Å": 1.8, "r²SCAN": -2.059, "LDA": -3.06, "PBE0": -1.743, "ωB97M-V": -1.181, "Hartree–Fock": 0.461, "MP2": -1.721, "CCSD(T)": -1.098, "ZBL": 4.124, "Kr–C": 2.591, "Molière": 3.138}], "closest_approach": {"about": "The turning point of a head-on collision with that energy in the centre-of-mass frame, by interpolating each method's energies.", "values": [{"energy_eV": 1, "distance_Å": {"r²SCAN": 1.5, "LDA": 1.439, "PBE0": 1.508, "ωB97M-V": 1.535, "Hartree–Fock": 1.715, "MP2": 1.511, "CCSD(T)": 1.538, "ZBL": 2.342, "Kr–C": 2.079, "Molière": 2.116}, "formulas'_errors_in_%_of_r²SCAN's_distance": {"ZBL": 56.2, "Kr–C": 38.7, "Molière": 41.1}, "of_the_methods_but_Hartree–Fock": {"spread_in_%_of_r²SCAN's_distance": 6.6, "against_ZBL": "all stop the atoms closer together"}}, {"energy_eV": 3, "distance_Å": {"r²SCAN": 1.417, "LDA": 1.372, "PBE0": 1.422, "ωB97M-V": 1.439, "Hartree–Fock": 1.552, "MP2": 1.422, "CCSD(T)": 1.442, "ZBL": 1.914, "Kr–C": 1.758, "Molière": 1.812}, "formulas'_errors_in_%_of_r²SCAN's_distance": {"ZBL": 35.1, "Kr–C": 24.0, "Molière": 27.9}, "of_the_methods_but_Hartree–Fock": {"spread_in_%_of_r²SCAN's_distance": 4.9, "against_ZBL": "all stop the atoms closer together"}}, {"energy_eV": 10, "distance_Å": {"r²SCAN": 1.248, "LDA": 1.222, "PBE0": 1.252, "ωB97M-V": 1.26, "Hartree–Fock": 1.308, "MP2": 1.253, "CCSD(T)": 1.263, "ZBL": 1.504, "Kr–C": 1.418, "Molière": 1.489}, "formulas'_errors_in_%_of_r²SCAN's_distance": {"ZBL": 20.4, "Kr–C": 13.6, "Molière": 19.2}, "of_the_methods_but_Hartree–Fock": {"spread_in_%_of_r²SCAN's_distance": 3.3, "against_ZBL": "all stop the atoms closer together"}}, {"energy_eV": 30, "distance_Å": {"r²SCAN": 1.03, "LDA": 1.016, "PBE0": 1.031, "ωB97M-V": 1.034, "Hartree–Fock": 1.052, "MP2": 1.029, "CCSD(T)": 1.035, "ZBL": 1.178, "Kr–C": 1.125, "Molière": 1.204}, "formulas'_errors_in_%_of_r²SCAN's_distance": {"ZBL": 14.3, "Kr–C": 9.2, "Molière": 16.9}, "of_the_methods_but_Hartree–Fock": {"spread_in_%_of_r²SCAN's_distance": 1.9, "against_ZBL": "all stop the atoms closer together"}}, {"energy_eV": 100, "distance_Å": {"r²SCAN": 0.788, "LDA": 0.782, "PBE0": 0.788, "ωB97M-V": 0.789, "Hartree–Fock": 0.796, "MP2": 0.787, "CCSD(T)": 0.789, "ZBL": 0.868, "Kr–C": 0.835, "Molière": 0.908}, "formulas'_errors_in_%_of_r²SCAN's_distance": {"ZBL": 10.2, "Kr–C": 6.0, "Molière": 15.2}, "of_the_methods_but_Hartree–Fock": {"spread_in_%_of_r²SCAN's_distance": 0.8, "against_ZBL": "all stop the atoms closer together"}}, {"energy_eV": 300, "distance_Å": {"r²SCAN": 0.581, "LDA": 0.579, "PBE0": 0.581, "ωB97M-V": 0.582, "Hartree–Fock": 0.584, "MP2": 0.58, "CCSD(T)": 0.581, "ZBL": 0.629, "Kr–C": 0.608, "Molière": 0.659}, "formulas'_errors_in_%_of_r²SCAN's_distance": {"ZBL": 8.2, "Kr–C": 4.6, "Molière": 13.4}, "of_the_methods_but_Hartree–Fock": {"spread_in_%_of_r²SCAN's_distance": 0.4, "against_ZBL": "all stop the atoms closer together"}}, {"energy_eV": 1000, "distance_Å": {"r²SCAN": 0.3892, "LDA": 0.3887, "PBE0": 0.3893, "ωB97M-V": 0.3894, "Hartree–Fock": 0.3898, "MP2": 0.3888, "CCSD(T)": 0.3891, "ZBL": 0.4165, "Kr–C": 0.4043, "Molière": 0.423}, "formulas'_errors_in_%_of_r²SCAN's_distance": {"ZBL": 7.0, "Kr–C": 3.9, "Molière": 8.7}, "of_the_methods_but_Hartree–Fock": {"spread_in_%_of_r²SCAN's_distance": 0.2, "against_ZBL": "all stop the atoms closer together"}}, {"energy_eV": 3000, "distance_Å": {"r²SCAN": 0.2493, "LDA": 0.2491, "PBE0": 0.2492, "ωB97M-V": 0.2493, "Hartree–Fock": 0.2493, "MP2": 0.2491, "CCSD(T)": 0.2492, "ZBL": 0.2679, "Kr–C": 0.2593, "Molière": 0.2595}, "formulas'_errors_in_%_of_r²SCAN's_distance": {"ZBL": 7.5, "Kr–C": 4.0, "Molière": 4.1}, "of_the_methods_but_Hartree–Fock": {"spread_in_%_of_r²SCAN's_distance": 0.1, "against_ZBL": "all stop the atoms closer together"}}]}, "momentum_transfer_cross_section": {"about": "The classical scattering integral of 1 − cos θ over the impact area, at that energy in the centre-of-mass frame, by our own quadrature. A calculated curve counts only where it's positive, so the pair's attraction is left out. The nuclear stopping is the energy that the moving atom loses to one at rest, integrated over the impact area, and so is that area times half its loss in a head-on collision. It's for the elements' mean masses, and leaves out electronic stopping.", "values": [{"energy_eV": 100, "area_Å²": {"r²SCAN": 2.34, "LDA": 2.3, "PBE0": 2.34, "ωB97M-V": 2.35, "Hartree–Fock": 2.39, "MP2": 2.33, "CCSD(T)": 2.35, "ZBL": 2.87, "Kr–C": 2.66, "Molière": 3.11}, "formulas'_errors_in_%_of_r²SCAN's_area": {"ZBL": 22.9, "Kr–C": 13.5, "Molière": 33.0}, "nuclear_stopping": {"Be on Os": {"energy_in_the_laboratory_eV": 105, "eV_Å²": {"r²SCAN": 21.2, "ZBL": 26.0}}, "Os on Be": {"energy_in_the_laboratory_eV": 2211, "eV_Å²": {"r²SCAN": 447.0, "ZBL": 549.0}}}}, {"energy_eV": 300, "area_Å²": {"r²SCAN": 1.33, "LDA": 1.32, "PBE0": 1.33, "ωB97M-V": 1.33, "Hartree–Fock": 1.34, "MP2": 1.33, "CCSD(T)": 1.33, "ZBL": 1.57, "Kr–C": 1.46, "Molière": 1.73}, "formulas'_errors_in_%_of_r²SCAN's_area": {"ZBL": 17.6, "Kr–C": 9.6, "Molière": 30.0}, "nuclear_stopping": {"Be on Os": {"energy_in_the_laboratory_eV": 314, "eV_Å²": {"r²SCAN": 36.2, "ZBL": 42.5}}, "Os on Be": {"energy_in_the_laboratory_eV": 6632, "eV_Å²": {"r²SCAN": 763.0, "ZBL": 898.0}}}}, {"energy_eV": 1000, "area_Å²": {"r²SCAN": 0.629, "LDA": 0.627, "PBE0": 0.629, "ωB97M-V": 0.63, "Hartree–Fock": 0.631, "MP2": 0.627, "CCSD(T)": 0.629, "ZBL": 0.724, "Kr–C": 0.681, "Molière": 0.776}, "formulas'_errors_in_%_of_r²SCAN's_area": {"ZBL": 15.1, "Kr–C": 8.2, "Molière": 23.3}, "nuclear_stopping": {"Be on Os": {"energy_in_the_laboratory_eV": 1047, "eV_Å²": {"r²SCAN": 56.9, "ZBL": 65.5}}, "Os on Be": {"energy_in_the_laboratory_eV": 22108, "eV_Å²": {"r²SCAN": 1200.0, "ZBL": 1380.0}}}}, {"energy_eV": 3000, "area_Å²": {"r²SCAN": 0.279, "LDA": 0.279, "PBE0": 0.279, "ωB97M-V": 0.279, "Hartree–Fock": 0.279, "MP2": 0.278, "CCSD(T)": 0.279, "ZBL": 0.32, "Kr–C": 0.301, "Molière": 0.316}, "formulas'_errors_in_%_of_r²SCAN's_area": {"ZBL": 14.6, "Kr–C": 7.8, "Molière": 13.2}, "nuclear_stopping": {"Be on Os": {"energy_in_the_laboratory_eV": 3142, "eV_Å²": {"r²SCAN": 75.7, "ZBL": 86.7}}, "Os on Be": {"energy_in_the_laboratory_eV": 66324, "eV_Å²": {"r²SCAN": 1600.0, "ZBL": 1830.0}}}}]}, "electronic_states": {"about": "In r²SCAN. The screening is the energy as a share of the bare nuclei's repulsion. The spin is the excess of electrons with one spin over those with the other, or 2S. Where S² is well over S(S + 1), the determinant mixes several spin states, and its spin needn't be the true ground state's. Other methods' spins are given where their lowest configuration's differs. A dipole is positive if the second atom's end is. The next configuration's energy is over the lowest's, and is given only where one that was run lies within 1 eV. It has to differ in its numbers of σ, π, δ or φ electrons, or of doubly filled orbitals.", "values": [{"distance_Å": 0.15, "screening": 0.304, "electrons": "28 σ, 32 π, 16 δ, 4 φ", "spin": 0, "S²": 0.0, "highest_filled_level_eV": -6.47, "dipole_D": 0.73, "starts_tried": 4}, {"distance_Å": 0.2, "screening": 0.224, "electrons": "28 σ, 32 π, 16 δ, 4 φ", "spin": 0, "S²": 0.0, "highest_filled_level_eV": -6.54, "dipole_D": 0.9, "starts_tried": 5}, {"distance_Å": 0.25, "screening": 0.17, "electrons": "28 σ, 32 π, 16 δ, 4 φ", "spin": 0, "S²": 0.0, "highest_filled_level_eV": -6.71, "dipole_D": 1.1, "starts_tried": 5}, {"distance_Å": 0.3, "screening": 0.134, "electrons": "28 σ, 32 π, 16 δ, 4 φ", "spin": 0, "S²": 0.0, "highest_filled_level_eV": -6.95, "dipole_D": 1.31, "starts_tried": 5}, {"distance_Å": 0.35, "screening": 0.106, "electrons": "28 σ, 32 π, 16 δ, 4 φ", "spin": 0, "S²": 0.0, "highest_filled_level_eV": -6.54, "dipole_D": 1.48, "starts_tried": 5}, {"distance_Å": 0.4, "screening": 0.0847, "electrons": "28 σ, 32 π, 16 δ, 4 φ", "spin": 0, "S²": 0.0, "highest_filled_level_eV": -5.81, "dipole_D": 1.61, "starts_tried": 5}, {"distance_Å": 0.45, "screening": 0.068, "electrons": "28 σ, 32 π, 16 δ, 4 φ", "spin": 0, "S²": 0.0, "highest_filled_level_eV": -5.26, "dipole_D": 1.75, "starts_tried": 8}, {"distance_Å": 0.5, "screening": 0.055, "electrons": "28 σ, 32 π, 16 δ, 4 φ", "spin": 0, "S²": 0.0, "highest_filled_level_eV": -4.87, "dipole_D": 1.93, "starts_tried": 8}, {"distance_Å": 0.6, "screening": 0.037, "electrons": "28 σ, 32 π, 16 δ, 4 φ", "spin": 0, "S²": 0.0, "highest_filled_level_eV": -4.4, "dipole_D": 2.32, "starts_tried": 9}, {"distance_Å": 0.7, "screening": 0.0253, "electrons": "28 σ, 32 π, 16 δ, 4 φ", "spin": 0, "S²": 0.0, "highest_filled_level_eV": -4.17, "dipole_D": 2.55, "starts_tried": 13}, {"distance_Å": 0.8, "screening": 0.0172, "electrons": "28 σ, 32 π, 16 δ, 4 φ", "spin": 0, "S²": 0.0, "highest_filled_level_eV": -4.04, "dipole_D": 2.58, "starts_tried": 13}, {"distance_Å": 0.9, "screening": 0.0117, "electrons": "28 σ, 32 π, 16 δ, 4 φ", "spin": 0, "S²": 0.0, "highest_filled_level_eV": -3.96, "dipole_D": 2.48, "next_configuration_eV": 0.75, "starts_tried": 13}, {"distance_Å": 1.0, "screening": 0.00796, "electrons": "29 σ, 32 π, 15 δ, 4 φ", "spin": 2, "S²": 2.03, "highest_filled_level_eV": -4.42, "dipole_D": -1.47, "spin_in_other_methods": {"LDA": 0, "PBE0": 0, "ωB97M-V": 0, "MP2": 0, "CCSD(T)": 0}, "next_configuration_eV": 0.08, "starts_tried": 16}, {"distance_Å": 1.1, "screening": 0.00532, "electrons": "29 σ, 32 π, 15 δ, 4 φ", "spin": 2, "S²": 2.05, "highest_filled_level_eV": -5.1, "dipole_D": -0.51, "starts_tried": 18}, {"distance_Å": 1.2, "screening": 0.00352, "electrons": "29 σ, 32 π, 15 δ, 4 φ", "spin": 2, "S²": 2.07, "highest_filled_level_eV": -4.79, "dipole_D": 0.17, "next_configuration_eV": 0.78, "starts_tried": 17}, {"distance_Å": 1.3, "screening": 0.00222, "electrons": "30 σ, 32 π, 14 δ, 4 φ", "spin": 2, "S²": 2.16, "highest_filled_level_eV": -4.68, "dipole_D": -0.31, "next_configuration_eV": 0.16, "starts_tried": 17}, {"distance_Å": 1.4, "screening": 0.00113, "electrons": "30 σ, 32 π, 14 δ, 4 φ", "spin": 2, "S²": 2.23, "highest_filled_level_eV": -4.79, "dipole_D": 0.14, "next_configuration_eV": 0.63, "starts_tried": 17}, {"distance_Å": 1.5, "screening": 0.00034, "electrons": "30 σ, 32 π, 14 δ, 4 φ", "spin": 2, "S²": 2.32, "highest_filled_level_eV": -4.66, "dipole_D": 0.46, "next_configuration_eV": 0.74, "starts_tried": 18}, {"distance_Å": 1.6, "screening": -0.000216, "electrons": "30 σ, 32 π, 14 δ, 4 φ", "spin": 2, "S²": 2.44, "highest_filled_level_eV": -4.51, "dipole_D": 0.75, "next_configuration_eV": 0.73, "starts_tried": 17}, {"distance_Å": 1.8, "screening": -0.000846, "electrons": "30 σ, 32 π, 14 δ, 4 φ", "spin": 2, "S²": 2.72, "highest_filled_level_eV": -4.32, "dipole_D": 1.3, "spin_in_other_methods": {"Hartree–Fock": 4}, "next_configuration_eV": 0.26, "starts_tried": 22}]}, "convergence_with_the_basis": [{"distance_Å": 0.25, "r²SCAN_eV": {"double_zeta": 2994.5, "triple_zeta": 2979.8, "quadruple_zeta": 2977.9}, "triple_over_quadruple_in_%": 0.1}, {"distance_Å": 0.6, "r²SCAN_eV": {"double_zeta": 272.9, "triple_zeta": 269.9, "quadruple_zeta": 269.5}, "triple_over_quadruple_in_%": 0.1}, {"distance_Å": 1.0, "r²SCAN_eV": {"double_zeta": 35.47, "triple_zeta": 34.85, "quadruple_zeta": 34.7}, "triple_over_quadruple_in_%": 0.4}, {"distance_Å": 1.4, "r²SCAN_eV": {"double_zeta": 3.586, "triple_zeta": 3.521, "quadruple_zeta": 3.501}, "triple_over_quadruple_in_%": 0.6}], "against_VASP": {"about": "How close VASP's PAW files can come. These are other runs than those above: r²SCAN without spin and with Fermi smearing of 0.3 eV, for the pair and its atoms, so that both codes treat spin and occupations alike. The values are free energies. VASP had its PBE-made files, a cubic box of 11 Å and the stated cutoff. Its error is against PySCF with all electrons, and includes those of its frozen cores, its overlapping spheres, its cutoff and its box, and that of PySCF's basis. The box's reached 3.5% in tests with Cs, at 3 eV. VASP's error is given as a percentage only where the all-electron repulsion is over 3 eV. A null is a run that didn't converge or finish, as VASP's may not where its spheres overlap far.", "values": [{"distance_Å": 0.7, "all_electrons_eV": 156.2, "VASP_eV": {"Be and Os at 400 eV": 77.38, "Be_sv and Os_pv at 400 eV": 206.6, "Be_sv_GW and Os_sv_GW at 900 eV": 185.3}, "error_in_%": {"Be and Os at 400 eV": -50.5, "Be_sv and Os_pv at 400 eV": 32.3, "Be_sv_GW and Os_sv_GW at 900 eV": 18.6}}, {"distance_Å": 0.8, "all_electrons_eV": 92.26, "VASP_eV": {"Be and Os at 400 eV": 52.34, "Be_sv and Os_pv at 400 eV": 123.0, "Be_sv_GW and Os_sv_GW at 900 eV": 107.3}, "error_in_%": {"Be and Os at 400 eV": -43.3, "Be_sv and Os_pv at 400 eV": 33.3, "Be_sv_GW and Os_sv_GW at 900 eV": 16.3}}, {"distance_Å": 0.9, "all_electrons_eV": 54.83, "VASP_eV": {"Be and Os at 400 eV": 35.32, "Be_sv and Os_pv at 400 eV": 72.03, "Be_sv_GW and Os_sv_GW at 900 eV": 60.94}, "error_in_%": {"Be and Os at 400 eV": -35.6, "Be_sv and Os_pv at 400 eV": 31.4, "Be_sv_GW and Os_sv_GW at 900 eV": 11.1}}, {"distance_Å": 1.0, "all_electrons_eV": 32.91, "VASP_eV": {"Be and Os at 400 eV": 23.55, "Be_sv and Os_pv at 400 eV": 41.79, "Be_sv_GW and Os_sv_GW at 900 eV": 34.62}, "error_in_%": {"Be and Os at 400 eV": -28.4, "Be_sv and Os_pv at 400 eV": 27.0, "Be_sv_GW and Os_sv_GW at 900 eV": 5.2}}, {"distance_Å": 1.1, "all_electrons_eV": 19.88, "VASP_eV": {"Be and Os at 400 eV": 15.35, "Be_sv and Os_pv at 400 eV": 23.82, "Be_sv_GW and Os_sv_GW at 900 eV": 20.28}, "error_in_%": {"Be and Os at 400 eV": -22.8, "Be_sv and Os_pv at 400 eV": 19.8, "Be_sv_GW and Os_sv_GW at 900 eV": 2.0}}, {"distance_Å": 1.2, "all_electrons_eV": 11.65, "VASP_eV": {"Be and Os at 400 eV": 9.51, "Be_sv and Os_pv at 400 eV": 13.08, "Be_sv_GW and Os_sv_GW at 900 eV": 11.98}, "error_in_%": {"Be and Os at 400 eV": -18.3, "Be_sv and Os_pv at 400 eV": 12.3, "Be_sv_GW and Os_sv_GW at 900 eV": 2.8}}, {"distance_Å": 1.3, "all_electrons_eV": 6.107, "VASP_eV": {"Be and Os at 400 eV": 5.207, "Be_sv and Os_pv at 400 eV": 6.641, "Be_sv_GW and Os_sv_GW at 900 eV": 6.462}, "error_in_%": {"Be and Os at 400 eV": -14.7, "Be_sv and Os_pv at 400 eV": 8.7, "Be_sv_GW and Os_sv_GW at 900 eV": 5.8}}, {"distance_Å": 1.4, "all_electrons_eV": 2.338, "VASP_eV": {"Be and Os at 400 eV": 2.022, "Be_sv and Os_pv at 400 eV": 2.66, "Be_sv_GW and Os_sv_GW at 900 eV": 2.583}}, {"distance_Å": 1.5, "all_electrons_eV": -0.132, "VASP_eV": {"Be and Os at 400 eV": -0.214, "Be_sv and Os_pv at 400 eV": 0.117, "Be_sv_GW and Os_sv_GW at 900 eV": -0.007}}, {"distance_Å": 1.6, "all_electrons_eV": -1.671, "VASP_eV": {"Be and Os at 400 eV": -1.674, "Be_sv and Os_pv at 400 eV": -1.502, "Be_sv_GW and Os_sv_GW at 900 eV": -1.614}}, {"distance_Å": 1.8, "all_electrons_eV": -3.025, "VASP_eV": {"Be and Os at 400 eV": -3.001, "Be_sv and Os_pv at 400 eV": -2.976, "Be_sv_GW and Os_sv_GW at 900 eV": -3.005}}]}, "notes_on_the_results": {"doubts": ["At 1.8 Å a coupled-cluster amplitude is over 0.25, so one determinant describes the pair poorly, and MP2 and CCSD(T) are less sure there."]}, "run_times": ["a free atom's levels in PySCF, in r²SCAN and then Hartree–Fock, to choose its frozen core, 2 runs (1 atoms): 2 to 20 s each on 16 vCPUs (AMD EPYC).", "all-electron runs of a free atom in PySCF: a search of its configurations in r²SCAN, and then LDA, PBE0, ωB97M-V, Hartree–Fock, MP2 and CCSD(T), 2 runs (1 atoms): 8 to 469 s each on 16 vCPUs (AMD EPYC, Intel Xeon).", "all-electron runs of the pair at each distance in PySCF: a search of its configurations in r²SCAN, and then LDA, PBE0, ωB97M-V, Hartree–Fock, MP2 and CCSD(T) (2 atoms): 3,419 s on 32 vCPUs (Intel Xeon).", "a search of the pair's configurations, in all-electron Hartree–Fock in PySCF (2 atoms): 2,916 s on 16 vCPUs (AMD EPYC).", "all-electron runs of a free atom in PySCF, from each high-spin filling of its s and d orbitals: r²SCAN, LDA, PBE0, ωB97M-V, Hartree–Fock, MP2 and CCSD(T) (1 atoms): 828 s on 16 vCPUs (AMD EPYC).", "all-electron r²SCAN single points without spin in PySCF, of the pair and its atoms (2 atoms): 136 s on 16 vCPUs (Intel Xeon)."]}